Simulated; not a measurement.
{"material": "amorphous SiO₂/largely crystalline HfO₂ with an oxide layer of 75% Yb and 25% Ta", "family": "dipole layers between amorphous silica and largely crystalline hafnia", "design": {"dopant": "Yb", "codopant": "Ta", "share": 25}, "added_cations_1e14_per_cm2": {"Ta": 1.81, "Yb": 5.44}, "method": "Learned potentials made this structure. NEP89 quenched the two films, and PET-MAD relaxed them, and then, with every mass set to 25 u, melted the middle of the stack at 5000 K, held it at 3200 K for 4.5 ps, cooled it to 1400 K in 9 ps and then to 100 K, and relaxed it. r²SCAN in VASP at 420 eV (PAW, Γ point, dipole correction) then relaxed it for up to 12 steps, towards 0.12 eV/Å. Atoms tagged 0 stayed where the potentials put them, and those tagged 2 moved as one body. A threshold shift is the vacuum step of a blank, which is the same stack with a layer of HfO₂, less this stack's. The learned potential is poor for open 4f shells, so it melted Lu in place of Yb, and only the DFT relaxation tells the two apart. There Yb is trivalent, with its 4f electrons held in the core, so their levels are left out of the gap. Our DFT code has no PAW file of Eu, Gd or Yb with 4f in the core, so VASP calculated these cells. The undoped ones are our DFT code's.", "check_against_measurements": "This method missed its check: for six elements, differences between mean shifts were 0.32 V off, where 0.25 was allowed and predicting no change gives 0.44. That supports a large change's direction, and not its size. The other quantities are unchecked. No measured shift was compared for Yb.", "limits": "There is no silicon channel, gate metal or fixed charge, and the layer was put at the interface by hand. The potentials have no explicit long-range electrostatics. PET-MAD's energies favour large dipoles more than r²SCAN's do, so it probably exaggerates differences between layers. The slab's free faces can set its gap. The melt's height is fixed by an assumed volume for each oxide, which the added thickness mostly repeats.", "note": "This is one small glass. Its step scatters from glass to glass by 0.6 to 1.2 V, depending on the layer, so only the mean of many is a prediction. A state's shares are of its weight inside VASP's PAW spheres, and another division would give other shares.", "zero_of_the_shifts": "The blank only adds HfO₂ to HfO₂, which should shift nothing, yet its vacuum step lies 0.26 ± 0.05 V from that of the stack with no layer, for an unknown cause. So the zero of these shifts is unsure by about that much, and those from the blank were mostly more negative than the measured ones.", "threshold_shift_of_all_cells_V": {"mean": 0.003, "standard_error": 0.075, "cells": 128, "mean_from_the_stack_with_no_layer": 0.268}, "r2SCAN": {"vacuum_step_hafnia_less_silica_eV": -1.111, "slab_gap_eV": 4.22, "highest_filled_state_shares": {"O": 0.96, "Si": 0.02, "Hf": 0.0, "Yb": 0.02, "Ta": 0.0}, "lowest_empty_state_shares": {"O": 0.14, "Si": 0.0, "Hf": 0.85, "Yb": 0.0, "Ta": 0.01}, "threshold_shift_V": -0.714, "largest_force_left_eV_per_angstrom": 0.159, "dopants": {"Ta": {"effective_coordination_number": 4.95, "oxygen_bond_angstrom": 1.924, "share_of_its_oxygens_on_Si": 0.22, "share_of_its_oxygens_on_Hf": 0.33}, "Yb": {"effective_coordination_number": 4.96, "oxygen_bond_angstrom": 2.166, "share_of_its_oxygens_on_Si": 0.21, "share_of_its_oxygens_on_Hf": 0.75}}, "Si_O_Si_bridges": 43, "oxygens_on_one_Si": 9, "O_O_bonds": 0}, "structure_from_the_learned_potentials": {"cell_angstrom": [10.5, 10.5, 29.0], "elements": "O Si O O O O O O Si Si O O O Si O O O Si O O Si O O O Si Si O Si Si Si Si O O O O O O Si Si O Si O Si O O O O O Si Si O O O Si O O O Si O O Si O Si O O Si Si O O O O O Hf O O O Hf O O O O O O O O O Hf O Hf O O O O O O O Hf O O O O O Hf O Hf O O O Hf O Hf Hf Hf O O O Hf O Hf Hf O O O Hf Hf O Hf O Hf O O Hf O O O Hf O Hf Hf Hf O Hf O O Yb O O Yb Yb O Ta Yb O O O O O O O Yb O O Ta Yb O O", "tags": "1100001100011111010100011011000110001000100101011100010010010101011010002121112222112222121221221112211112122222121211112112212221221111121221111111111111111111111111", "positions_angstrom": [[0.231, 2.414, 10.245], [0.736, 1.193, 9.268], [7.84, 9.416, 5.634], [8.157, 5.403, 7.423], [1.144, 0.239, 5.88], [3.814, 4.537, 5.621], [6.81, 7.876, 9.767], [9.067, 1.098, 11.777], [5.002, 1.686, 6.156], [2.759, 5.348, 6.584], [5.724, 2.92, 5.41], [7.842, 9.405, 12.642], [9.19, 7.763, 14.126], [7.882, 8.748, 14.147], [7.454, 5.969, 11.535], [10.307, 5.427, 14.658], [7.448, 3.324, 8.931], [8.932, 5.277, 11.329], [1.737, 1.59, 8.003], [4.85, 9.555, 10.26], [8.158, 5.497, 5.795], [0.932, 2.723, 5.682], [3.029, 6.828, 6.002], [9.234, 5.128, 9.738], [1.205, 9.251, 10.954], [9.995, 9.21, 8.686], [10.324, 8.679, 10.208], [9.997, 2.419, 11.731], [6.322, 9.556, 6.2], [4.019, 7.942, 6.618], [8.679, 4.283, 8.473], [5.437, 5.631, 9.894], [9.047, 3.76, 11.904], [1.177, 5.092, 6.482], [6.14, 9.698, 7.818], [0.122, 8.522, 5.638], [0.529, 2.444, 12.977], [4.744, 5.787, 8.48], [5.435, 4.437, 5.865], [9.903, 0.354, 8.736], [6.237, 6.744, 10.788], [5.652, 0.36, 5.539], [0.051, 3.935, 6.26], [6.488, 1.115, 12.38], [9.838, 3.474, 7.655], [7.337, 10.391, 10.158], [8.956, 8.503, 7.674], [1.553, 0.18, 10.242], [4.085, 8.698, 11.44], [5.962, 2.681, 9.01], [4.578, 7.365, 8.054], [5.369, 8.294, 5.786], [9.338, 4.465, 5.306], [10.261, 6.706, 13.652], [8.583, 6.984, 5.395], [2.973, 9.179, 6.527], [5.126, 2.711, 10.272], [1.333, 9.26, 6.484], [5.412, 1.902, 7.701], [10.02, 6.209, 12.12], [9.041, 8.372, 6.052], [6.558, 7.916, 14.496], [1.845, 1.586, 6.383], [8.198, 9.804, 15.34], [5.596, 4.886, 7.427], [7.666, 0.267, 11.753], [6.262, 9.389, 9.445], [3.397, 1.702, 5.973], [0.933, 9.454, 12.525], [3.217, 5.222, 8.166], [0.969, 8.95, 8.041], [6.674, 5.241, 5.166], [6.443, 7.748, 23.408], [1.078, 5.812, 19.743], [10.399, 6.01, 23.781], [1.639, 8.242, 18.783], [8.084, 9.463, 18.567], [9.328, 2.499, 20.195], [2.341, 9.506, 23.828], [5.146, 9.497, 23.777], [2.66, 4.25, 22.004], [10.44, 4.262, 21.818], [1.83, 0.53, 18.83], [6.906, 0.507, 18.091], [2.342, 6.0, 23.822], [7.916, 0.752, 22.017], [6.442, 0.749, 23.404], [7.588, 9.502, 23.834], [10.225, 4.283, 19.649], [10.446, 0.753, 21.821], [5.822, 3.195, 17.724], [10.392, 2.513, 23.772], [2.665, 0.751, 22.013], [2.972, 9.177, 16.022], [5.196, 7.743, 21.819], [7.918, 7.756, 22.023], [2.109, 9.674, 14.104], [0.786, 0.36, 15.033], [6.711, 9.427, 20.067], [5.189, 4.248, 21.811], [2.336, 2.505, 23.823], [7.876, 2.272, 15.889], [5.593, 0.76, 19.741], [9.532, 9.522, 20.15], [2.859, 2.37, 18.261], [10.448, 7.767, 21.828], [3.704, 4.323, 18.105], [7.912, 4.257, 22.011], [3.78, 6.0, 22.295], [7.583, 2.502, 23.823], [9.03, 6.006, 22.307], [1.192, 4.254, 23.401], [3.011, 9.551, 18.086], [5.195, 0.744, 21.816], [6.49, 2.476, 20.124], [5.145, 5.993, 23.773], [5.405, 7.756, 19.676], [2.586, 8.342, 10.87], [0.028, 7.583, 19.74], [7.895, 6.203, 18.089], [5.141, 2.501, 23.77], [9.254, 4.65, 17.895], [4.214, 7.82, 18.001], [1.198, 7.756, 23.411], [1.192, 0.754, 23.406], [6.422, 5.81, 19.354], [3.781, 9.501, 22.3], [7.588, 5.999, 23.832], [9.025, 2.506, 22.298], [6.739, 8.007, 17.874], [10.398, 9.514, 23.792], [3.776, 2.502, 22.293], [3.93, 2.457, 20.1], [5.421, 10.496, 15.421], [4.098, 9.466, 20.026], [6.118, 1.561, 16.517], [9.072, 6.047, 20.141], [6.438, 4.25, 23.4], [0.036, 0.969, 19.646], [9.034, 9.506, 22.312], [2.666, 7.753, 22.016], [5.351, 4.005, 19.633], [4.322, 0.782, 18.026], [4.076, 6.123, 20.196], [4.928, 1.076, 13.652], [3.853, 6.265, 15.517], [2.312, 4.114, 14.428], [2.731, 6.215, 18.514], [5.155, 8.379, 15.903], [9.57, 0.37, 18.015], [1.53, 2.283, 14.683], [9.438, 0.815, 15.96], [1.057, 2.888, 19.036], [1.329, 7.277, 14.021], [10.499, 2.73, 15.73], [2.803, 1.084, 13.79], [9.275, 7.759, 18.153], [5.068, 7.403, 11.708], [7.13, 5.407, 16.399], [5.136, 4.508, 16.18], [5.245, 2.751, 15.046], [1.434, 5.744, 16.837], [2.04, 5.803, 15.15], [8.943, 4.153, 15.842], [2.59, 2.254, 16.32], [3.893, 9.434, 12.898]]}, "structure_after_r2SCAN": {"cell_angstrom": [10.5, 10.5, 29.0], "elements": "O Si O O O O O O Si Si O O O Si O O O Si O O Si O O O Si Si O Si Si Si Si O O O O O O Si Si O Si O Si O O O O O Si Si O O O Si O O O Si O O Si O Si O O Si Si O O O O O Hf O O O Hf O O O O O O O O O Hf O Hf O O O O O O O Hf O O O O O Hf O Hf O O O Hf O Hf Hf Hf O O O Hf O Hf Hf O O O Hf Hf O Hf O Hf O O Hf O O O Hf O Hf Hf Hf O Hf O O Yb O O Yb Yb O Ta Yb O O O O O O O Yb O O Ta Yb O O", "tags": "1100001100011111010100011011000110001000100101011100010010010101011010002121112222112222121221221112211112122222121211112112212221221111121221111111111111111111111111", "positions_angstrom": [[0.194, 2.496, 10.109], [0.723, 1.215, 9.242], [7.84, 9.416, 5.634], [8.157, 5.403, 7.423], [1.144, 0.239, 5.88], [3.814, 4.537, 5.621], [6.779, 7.81, 9.738], [9.137, 1.128, 11.67], [5.002, 1.686, 6.156], [2.759, 5.348, 6.584], [5.724, 2.92, 5.41], [8.012, 9.556, 12.781], [9.154, 7.701, 14.132], [7.851, 8.682, 14.162], [7.387, 5.934, 11.544], [10.325, 5.366, 14.336], [7.448, 3.324, 8.931], [8.882, 5.318, 11.273], [1.737, 1.59, 8.003], [4.874, 9.553, 10.21], [8.158, 5.497, 5.795], [0.932, 2.723, 5.682], [3.029, 6.828, 6.002], [9.209, 5.17, 9.701], [1.175, 9.248, 10.889], [9.995, 9.21, 8.686], [10.298, 8.655, 10.179], [9.99, 2.492, 11.594], [6.322, 9.556, 6.2], [4.019, 7.942, 6.618], [8.679, 4.283, 8.473], [5.415, 5.569, 9.89], [9.009, 3.8, 11.846], [1.177, 5.092, 6.482], [6.14, 9.698, 7.818], [0.122, 8.522, 5.638], [0.569, 2.539, 12.762], [4.744, 5.787, 8.48], [5.435, 4.437, 5.865], [9.903, 0.354, 8.736], [6.188, 6.7, 10.774], [5.652, 0.36, 5.539], [0.051, 3.935, 6.26], [6.572, 1.159, 12.232], [9.838, 3.474, 7.655], [7.429, 10.264, 10.16], [8.956, 8.503, 7.674], [1.521, 0.209, 10.236], [4.045, 8.679, 11.327], [5.962, 2.67, 9.015], [4.578, 7.365, 8.054], [5.369, 8.294, 5.786], [9.338, 4.465, 5.306], [10.238, 6.748, 13.487], [8.583, 6.984, 5.395], [2.973, 9.179, 6.527], [5.116, 2.66, 10.276], [1.333, 9.26, 6.484], [5.412, 1.902, 7.701], [9.944, 6.338, 11.949], [9.041, 8.372, 6.052], [6.485, 7.872, 14.229], [1.845, 1.586, 6.383], [8.089, 9.561, 15.549], [5.596, 4.886, 7.427], [7.76, 0.272, 11.714], [6.297, 9.348, 9.427], [3.397, 1.702, 5.973], [0.854, 9.412, 12.437], [3.217, 5.222, 8.166], [0.969, 8.95, 8.041], [6.674, 5.241, 5.166], [6.289, 7.699, 22.949], [0.902, 5.78, 19.308], [10.246, 5.96, 23.322], [1.48, 8.205, 18.393], [7.968, 9.42, 17.928], [9.169, 2.465, 19.758], [2.188, 9.457, 23.37], [4.992, 9.448, 23.319], [2.506, 4.201, 21.546], [10.287, 4.212, 21.359], [1.697, 0.504, 18.512], [6.807, 0.535, 17.683], [2.188, 5.951, 23.364], [7.762, 0.702, 21.558], [6.288, 0.7, 22.946], [7.434, 9.453, 23.375], [10.07, 4.246, 19.202], [10.293, 0.703, 21.362], [5.739, 3.224, 17.292], [10.238, 2.464, 23.313], [2.512, 0.702, 21.554], [2.909, 9.192, 15.768], [5.043, 7.693, 21.361], [7.765, 7.706, 21.565], [2.092, 9.7, 13.944], [0.757, 0.371, 14.814], [6.59, 9.344, 19.512], [5.035, 4.198, 21.353], [2.182, 2.456, 23.364], [7.777, 2.212, 15.426], [5.508, 0.69, 19.321], [9.358, 9.478, 19.648], [2.718, 2.336, 17.977], [10.295, 7.718, 21.37], [3.583, 4.273, 17.764], [7.759, 4.208, 21.552], [3.626, 5.95, 21.836], [7.429, 2.453, 23.364], [8.877, 5.956, 21.849], [1.038, 4.205, 22.942], [2.875, 9.53, 17.819], [5.041, 0.695, 21.358], [6.339, 2.43, 19.683], [4.991, 5.944, 23.314], [5.311, 7.699, 19.253], [2.555, 8.345, 10.736], [-0.156, 7.545, 19.289], [7.749, 6.143, 17.632], [4.987, 2.451, 23.311], [9.101, 4.596, 17.456], [4.075, 7.801, 17.66], [1.044, 7.706, 22.952], [1.039, 0.705, 22.947], [6.278, 5.771, 18.899], [3.628, 9.452, 21.841], [7.434, 5.949, 23.373], [8.872, 2.457, 21.839], [6.577, 7.923, 17.381], [10.244, 9.464, 23.333], [3.622, 2.452, 21.835], [3.8, 2.436, 19.713], [5.362, 10.511, 15.033], [3.959, 9.42, 19.65], [6.02, 1.577, 16.135], [8.905, 5.995, 19.695], [6.284, 4.2, 22.941], [-0.139, 0.934, 19.217], [8.881, 9.456, 21.853], [2.513, 7.704, 21.557], [5.222, 3.974, 19.204], [4.205, 0.744, 17.682], [3.956, 6.07, 19.783], [4.847, 1.12, 13.272], [3.789, 6.334, 15.237], [2.394, 4.081, 14.171], [2.602, 6.191, 18.148], [5.055, 8.384, 15.615], [9.47, 0.376, 17.557], [1.518, 2.3, 14.46], [9.346, 0.796, 15.534], [0.891, 2.842, 18.627], [1.291, 7.309, 13.809], [10.418, 2.715, 15.444], [2.73, 1.078, 13.52], [9.13, 7.666, 17.687], [4.985, 7.368, 11.629], [7.028, 5.343, 15.935], [5.01, 4.496, 15.76], [5.149, 2.742, 14.659], [1.359, 5.622, 16.508], [2.003, 5.772, 14.843], [8.827, 4.104, 15.406], [2.586, 2.235, 16.041], [3.854, 9.428, 12.76]]}, "run_times": ["melt and quench of 2 cells with the learned potential PET-MAD, 64 runs (166 atoms): 2,061 to 5,567 s each on 4 vCPUs (AMD EPYC, Intel Xeon).", "r²SCAN relaxation in VASP, 128 runs (166 atoms): 935 to 7,889 s each on 16 vCPUs (AMD EPYC, Intel Xeon).", "HSE06 single point in VASP, 4 runs (166 atoms): 1,552 to 1,945 s each on 16 vCPUs (AMD EPYC)."]}